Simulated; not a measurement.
{"molecule": "SiCl4(NHMe2)", "what": "The cross section and rate for the ionisation of tetrachloro(dimethylamine)silicon by electrons, with its polarisability, in the gas", "formula": "C2H7Cl4NSi", "ligands": {"NHMe2": "dimethylamine"}, "about": "Each species is calculated as one molecule in vacuum, in its lowest form found. Molecules are chosen to fill series, and some have never been made.", "series": ["The ions of MCl4(NHMe2), in the gas", "The ions of SiCl4L (L neutral), in the gas"], "method": {"structure": "The lowest form found of the neutral, a singlet, from starts that the learned potential OrbMol-v2 proposed. It was relaxed in ωB97X-D3(BJ), in PySCF.", "cross_section": "The binary-encounter-Bethe (BEB) model of Kim and Rudd (Phys. Rev. A 50, 3954), a formula with no fitted constant, on the binding and kinetic energies of Hartree–Fock orbitals from PySCF 2.15.1. Those are in def2-TZVP. The level with the largest share (94%) of the orbital that ωB97X-D3(BJ)'s ion lacks is moved to ωB97M-V's vertical ionisation energy, as is any that lies above that, and the others keep Hartree–Fock's energies, which are often too deep. The rates depend strongly on those levels, so they're rougher than the peak. It's the total over all the ions that a collision gives, but leaves out excitation followed by autoionisation. Orbitals of like energies are listed together. Atoms beyond Ne have that basis uncontracted, and SBKJC core potentials, after Huo and Kim (Chem. Phys. Lett. 319, 576). Ionisation from those cores is left out.", "on_G₀W₀'s_levels": "The same sum, on ωB97X-D3(BJ)'s orbitals in that basis, with their binding energies from PySCF's G₀W₀ (density-fitted, by analytic continuation), and with no level moved. Each estimates a band of the photoelectron spectrum, without spin–orbit coupling, though beyond about 20 eV a real band often breaks up into satellites. Levels that DFT puts deeper than 40 eV only keep DFT's energies, and are marked so. A level's make-up is Löwdin's, in the free atoms' orbitals.", "dipole_and_polarisability": "ωB97M-V without its VV10 term, in PySCF, with all electrons in x2c-TZVPPall and diffuse functions. The polarisability is the electronic part alone, from the dipole in small static fields."}, "checks_against_measurements": ["On 13 measured peak cross sections of main-group molecules (etchants, CO2 and halides of Si, Ga, Ge and Sn), BEB on Hartree–Fock's levels is off by a mean of 1.54 Å² (20.6%), and it misses the limits that were set beforehand (20% in values, 50% in their differences, and 85% of those with the right sign). Its mean signed error is -9.8%, and its largest is 3.71 Å². Its differences between related molecules are 38% off, and 10 of the 11 that are clearly not zero have the right sign. On those 13, BEB on G₀W₀'s levels is off by 22.7%, and misses the limits too. On 7 more (alcohols, oxides of nitrogen and C2H2), which are too few to judge, the two are off by 12.5% and 20.6%, or 16.1% and 19.5% with a rough value for SiMe4.", "The rates, and the cross sections away from the peak, aren't checked.", "On 240 measured photoelectron bands up to 20 eV, of 50 small closed-shell molecules with no metal (matched in order), G₀W₀ is off by a mean of 0.24 eV (1.6%) and at most 1.0 eV, which passes the limit of 3% that was set beforehand. On 58 measured first bands of closed shells, many with heavy atoms, G₀W₀ is off by a mean of 0.15 eV (1.3%) and at most 0.5 eV, which passes the limit of 3% that was set beforehand. Radicals' aren't checked.", "On 16 measured polarisabilities (of hydrides, halides, three metallocenes and OsO4), ωB97M-V is off by a mean of 0.31 Å³ (3.6%), which passes the limit of 6% that was set beforehand, as do its trends. It had no case like this one, so this counts as unchecked."], "vertical_ionisation_energy_eV": {"ωB97M-V": 10.31, "PBE0-D3(BJ)": 9.98, "r²SCAN-D4": 9.73, "B2GP-PLYP-D3(BJ)": 10.28, "CCSD(T)": 10.39}, "Hartree–Fock_orbitals_[binding_eV,kinetic_eV,electrons]": [[11.3, 25.4, 4, "moved to the ionisation energy"], [12.1, 26.2, 2], [12.4, 24.7, 2], [12.4, 36.7, 2], [13.2, 23.4, 6], [13.4, 22.8, 2], [14.8, 26.7, 2], [15.1, 30.2, 2], [15.3, 25.8, 4], [16.1, 25.9, 4], [17.7, 34.3, 2], [18.0, 21.6, 2], [19.4, 28.0, 2], [20.1, 27.9, 2], [25.1, 37.2, 2], [27.0, 37.1, 2], [28.5, 15.1, 2], [29.8, 14.6, 4], [30.8, 13.1, 2], [35.0, 45.8, 2], [307.2, 435.9, 4], [425.8, 601.9, 2]], "BEB_cross_section_Å²": {"12 eV": 0.481, "15 eV": 2.55, "20 eV": 7.65, "30 eV": 15.1, "50 eV": 21.3, "70 eV": 22.5, "100 eV": 21.8, "200 eV": 17.1, "500 eV": 9.86, "1000 eV": 5.93}, "its_peak": {"eV": 72, "Å²": 22.5}, "BEB_rate_coefficient_for_Maxwellian_electrons_m³_per_s": {"kT = 2 eV": {"value": 3.9e-16, "with_the_methods'_highest_and_lowest_ionisation_energies": [3.8e-16, 4.9e-16]}, "kT = 3 eV": {"value": 3.7e-15, "with_the_methods'_highest_and_lowest_ionisation_energies": [3.6e-15, 4.2e-15]}, "kT = 5 eV": {"value": 2.7e-14, "with_the_methods'_highest_and_lowest_ionisation_energies": [2.6e-14, 2.9e-14]}, "kT = 10 eV": {"value": 1.5e-13, "with_the_methods'_highest_and_lowest_ionisation_energies": [1.5e-13, 1.5e-13]}}, "on_G₀W₀'s_levels": {"G₀W₀_levels_[binding_eV,kinetic_eV,electrons,make-up]": [[10.6, 25.7, 4, "99% Cl 3p"], [11.3, 27.7, 2, "91% Cl 3p"], [11.5, 36.9, 2, "48% Cl 3p, 32% N 2p"], [11.6, 25.0, 2, "98% Cl 3p"], [12.4, 23.4, 8, "95% Cl 3p"], [13.9, 26.9, 2, "39% Cl 3p"], [14.3, 27.3, 2, "45% Cl 3p"], [14.3, 32.3, 2, "42% C 2p, 25% H 1s"], [14.5, 23.9, 2, "54% Cl 3p"], [15.0, 24.5, 2, "40% Cl 3p, 22% C 2p"], [15.2, 26.3, 2, "50% C 2p, 30% H 1s"], [16.5, 35.4, 2, "43% C 2p, 31% N 2p"], [16.7, 22.5, 2, "31% Cl 3p, 27% C 2p"], [17.9, 28.7, 2, "25% C 2p, 23% N 2p"], [18.4, 27.0, 2, "35% N 2p, 21% C 2p"], [22.5, 37.9, 2, "35% H 1s, 28% C 2s"], [24.0, 15.3, 2, "88% Cl 3s"], [24.0, 38.2, 2, "47% C 2s, 30% H 1s"], [25.1, 14.7, 4, "82% Cl 3s"], [26.1, 13.2, 2, "72% Cl 3s"], [30.1, 46.2, 2, "47% N 2s"], [281.1, 435.5, 4, "99% C 1s", "DFT's"], [394.5, 601.4, 2, "100% N 1s", "DFT's"]], "BEB_cross_section_Å²": {"12 eV": 0.531, "15 eV": 3.38, "20 eV": 9.31, "30 eV": 17.6, "50 eV": 24.1, "70 eV": 25.2, "100 eV": 24.2, "200 eV": 18.7, "500 eV": 10.7, "1000 eV": 6.45}, "its_peak": {"eV": 70, "Å²": 25.2}, "BEB_rate_coefficient_for_Maxwellian_electrons_m³_per_s": {"kT = 2 eV": 4.8e-16, "kT = 3 eV": 4.5e-15, "kT = 5 eV": 3.2e-14, "kT = 10 eV": 1.7e-13}, "agreement": "Its first level, at 10.53 eV, is 2% above ωB97M-V's vertical ionisation energy without its spin–orbit shift. Its peak is 12% above that on Hartree–Fock's levels, and its rate at kT = 3 eV is 24% above theirs."}, "in_ωB97M-V": {"dipole_moment_D": 6.43, "mean_polarisability_Å³": 16.9}, "atoms_in_ωB97X-D3(BJ)_Å": "Si 0.000 0.000 0.000; Cl 1.571 1.282 -0.568; Cl 1.065 -1.748 -0.325; Cl -1.321 0.775 -1.396; Cl -0.008 0.590 1.987; C -2.046 -2.238 -0.492; N -1.605 -1.278 0.547; C -2.797 -0.606 1.117; H -2.773 -2.946 -0.066; H -2.523 -1.678 -1.306; H -1.186 -2.787 -0.887; H -1.158 -1.808 1.292; H -3.502 -1.358 1.503; H -3.284 -0.027 0.324; H -2.499 0.068 1.926", "run_times": ["ωB97X-D3(BJ) relaxations of a neutral species, with its vibrations, and its single points in four functionals and with spin–orbit coupling, and its ions at that structure, its Hartree–Fock orbitals and its dipole in small fields, in PySCF (15 atoms): 800 s on 8 vCPUs (AMD EPYC).", "ωB97X-D3(BJ) single points of a neutral and its cation, with the neutral's Hartree–Fock orbitals and G0W0 levels, in PySCF (15 atoms): 114 s on 8 vCPUs (AMD EPYC)."]}